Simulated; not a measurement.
{"formula": "Ti2Mo2Ru", "space_group": "I4/mmm", "property": "surface energy and work function", "of": {"face": "(0 0 1)", "termination": "half a plane of Ru, with Ti at 1.52 Å beneath it as cut"}, "method": {"name": "r²SCAN on a slab", "program": "dft", "known_error": "In our r²SCAN tests, work functions were 0.2 eV too low on average and up to 0.7 (37 faces of 16 crystals), and five elements' mean surface energies within 21% of measurement; compounds' are untested."}, "notes": ["The surface stress is rough: in our test on one face of a metal, it went from 0.8 to 1.9 N/m with the mesh and the thickness.", "The cut leaves half of one plane on each side, and a face that ends in a whole plane can have very different values.", "The cut breaks 41.4 Ti–Ru (2.67 Å), 10.4 Mo–Ru (3.19 Å), 10.4 Ru–Ru (3.11 Å) and 10.4 Ti–Ti (3.03 Å) bonds per nm², for the two new faces together.", "The slab is bare and stoichiometric. A learned potential (PET-OMat) chose its cut and starting positions, from which r²SCAN relaxed it. A reconstruction may have been missed, and no other thickness was tried."], "structure": {"cell": {"a": 3.107, "c": 15.708}, "sites": [["Ti", "4e", 0, 0, 0.4035], ["Mo", "4e", 0, 0, 0.203], ["Ru", "2a", 0, 0, 0]], "relaxed_in": "r²SCAN", "starting_structure": "a guess, made by putting other elements into another crystal's structure, and relaxing or resizing it with learned potentials", "slab": {"atoms": 20, "thickness_A": 15.7, "surface_cell": {"a": 3.11, "b": 6.21, "gamma": 90.0}}}, "values": {"surface_energy_J_per_m2": 2.91, "work_function_eV": 3.81, "tensile_surface_stress_averaged_over_directions_N_per_m": 0.9, "outer_atoms_move_out_from_slab_middle_A": {"Ru": -0.29}}, "ground_state": {"method": "r²SCAN", "program": "dft", "energy_above_hull_meV_per_atom": 0, "magnetic_order": "none"}, "notes_on_the_results": {"notes": ["Another cut of this face gives 2.93 J/m², as the mean of its two sides."]}, "run_times": {"this_property": ["The learned potential PET-OMat, first guess at the structure, which DFT may not use (5 atoms): 9 s on 4 vCPUs (AMD EPYC).", "The learned potential PET-OMat, screening and relaxations of candidate slabs, 3 runs (at most 112 atoms): from 25 s (1 face) to 68 s (14 faces) on 16 vCPUs, summing to 2.1 min.", "r²SCAN relaxation in a fixed cell, 5 runs (cell with vacuum): from 11 s (10 atoms, 144 k-points, 4 steps) to 2.5 min (25 atoms, 60 k-points, 6 steps) on 16 vCPUs, summing to 7.0 min.", "r²SCAN single point, 6 runs: from 30 s (10 atoms, 1,584 k-points) to 2.2 min (50 atoms, 72 k-points, cell with vacuum) on 16 vCPUs, summing to 6.4 min.", "r²SCAN single point, 4 runs: from 65 s (10 atoms, 324 k-points, cell with vacuum) to 1.9 min (5 atoms, 2,772 k-points) on 4 vCPUs (Intel Xeon), summing to 5.9 min.", "Together these used 4.5 vCPU-hours.", "These runs were for 5 cuts of its faces together."]}}